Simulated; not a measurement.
{"formula": "CrPaSiO6", "space_group": "P-31c", "property": "magnetocrystalline anisotropy and orbital moments", "method": {"name": "r²SCAN with spin–orbit coupling, in the projected form, self-consistently, without the spins' canting", "program": "dft", "known_error": "On insulators with first-row d³ or high-spin d⁵ ions in our tests, it missed the measured anisotropy by up to 0.35 meV per magnetic atom. On eight of those in the DFT code, second variation missed by up to 0.13 meV, which was half of that crystal's measured value, and gave the wrong sign for one with a tiny anisotropy. r²SCAN has no unique form for spins that can tilt. On 60 random magnets with small cells, in the DFT code but with older PAW data and coarser k-meshes, the spin–orbit part in its multicollinear form, which we trust less, differed from the projected form's by a median of 21%, and had the other sign for 6."}, "notes": ["These values belong to the calculated collinear order, which may well not be the real one, and another order would have others.", "In the calculated order, spins are opposed in all of the Cr–Cr pairs at 4.16 Å and in none at 5.15 Å. The real crystal's pattern can be another.", "The anisotropy is for 0 K, and includes the dipolar energy.", "The remaining notes are on the crystal's structure and ground state.", "Few compounds of Pa have been made, so a missing competing phase is likelier than usual.", "In our tests on oxides, the gap in r²SCAN with a U missed measured ones by 0.5 eV on average, and was about as often too wide as too narrow.", "r²SCAN+U can choose the wrong magnetic order, or give one to a crystal that really has none."], "caution": "Some of these results are doubtful; see the notes after them.", "values": {"anisotropy_constant_MJ_per_m3": 0.071, "anisotropy_energy_meV_per_magnetic_atom": 0.042, "easy_axis": "c", "direction_is_clear_of_the_known_error": false}, "structure": {"cell": {"a": 5.149, "c": 8.323}, "sites": [["Cr", "2b", 0, 0, 0], ["Pa", "2c", "1/3", "2/3", 0.25], ["Si", "2d", "2/3", "1/3", 0.25], ["O", "12i", 0.0553, 0.365, 0.6285]], "relaxed_in": "r²SCAN+U (U = 1 eV on Cr)", "starting_structure": "a calculated one from the Alexandria database"}, "ground_state": {"method": "r²SCAN+U", "program": "dft", "energy_above_hull_meV_per_atom": 321, "magnetic_order": "antiferromagnetic"}, "notes_on_the_results": {"notes": ["The anisotropy is from self-consistent runs with spin–orbit coupling, which is too strong in a 5f shell for second variation. In r²SCAN, without the coupling, the spin moments within atomic spheres are Cr ±2.48 μB. This calculation leaves out the U, so its moments and gap differ from the ground state's. Without spin–orbit coupling, and on a rough k-mesh, the gap is about 2.4 eV. With the coupling, the narrowest in the self-consistent runs is 2.35 eV.", "The easy axis comes out as c. Spins at right angles to it, along [1 −1 0], cost 0.042 meV per magnetic atom more, so K = 0.071 MJ/m³. K is less than semilocal functionals usually miss by in an insulator, so which direction is easier isn't settled.", "None of our tests against measurement had a 5f shell with so small a moment, or none.", "The dipolar part is summed over the spin density of the run without spin–orbit coupling. It leaves out each atom's field on itself, taking an atom to be all the points that lie nearest to it. With touching spheres as the atoms, it would be −0.031 meV per magnetic atom, in place of −0.035.", "In its projected form, r²SCAN sees the spin density only along the direction that is being tested, so a tilt of the spins away from that direction has no exchange field. Symmetry lets the spins cant when they lie along some of these directions. The projected form leaves out the energy of that canting, which can exceed the whole anisotropy, and reverse its sign.", "The finest k-mesh has 196 points, with a smearing of 0.05 eV. The directions are compared by their free energies at that smearing. The PAW data and the cutoff, of 594 eV, are the defaults of the DFT code."]}, "run_times": {"this_property": ["r²SCAN single point (18 atoms, 48 k-points, spin-polarised): 31 s on 8 vCPUs (Intel Xeon).", "NumPy and SciPy, dipolar sum over the spin density: 16 s on 8 vCPUs (Intel Xeon).", "r²SCAN+SOC single point, 4 runs (18 atoms, non-collinear): from 65 s (48 k-points) to 5.5 min (196 k-points) on 8 vCPUs (Intel Xeon), summing to 12 min.", "Together these used 1.7 vCPU-hours."]}}